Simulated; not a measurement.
{"formula": "Y2Fe2RhIr2B4", "space_group": "Fmmm", "property": "Mössbauer parameters", "of": {"nucleus": "193Ir"}, "method": {"name": "r²SCAN", "program": "dft", "known_error": "These runs use's own PAW data, which differ from the ground state's."}, "notes": ["Spin–orbit coupling is left out, which can move the gradients at and beside Ir. In our tests it moved some heavy elements' by next to nothing, and Bi's in Bi₂Se₃ by over half.", "The remaining notes are on the crystal's structure and ground state.", "r²SCAN puts the magnetic metals Cr, Fe and Co too low in energy beside many of their compounds, so one that has been made can seem unstable, most of all where that element is among its competing phases."], "values": {"sites": {"Ir": {"isomer_shift_mm_per_s": 0.13, "quadrupole_splitting_mm_per_s": 3.62, "Vzz_1e21_V_per_m2": 23.4, "asymmetry": 0.05, "Vzz_axis": "at 79° to its shortest bond (to B)"}}}, "structure": {"cell": {"a": 5.338, "b": 9.491, "c": 11.033}, "sites": [["Y", "8i", 0, 0, 0.3545], ["Fe", "8f", 0.25, 0.25, 0.25], ["Rh", "4a", 0, 0, 0], ["Ir", "8e", 0.25, 0.25, 0], ["B", "16m", 0, 0.1643, 0.1404]], "relaxed_in": "r²SCAN", "starting_structure": "a calculated one from the Open Quantum Materials Database"}, "ground_state": {"method": "r²SCAN", "program": "dft", "energy_above_hull_meV_per_atom": 90, "magnetic_order": "none"}, "notes_on_the_results": {"notes": ["The parameters are for atoms at rest. Velocities are for the γ ray of 73 keV. The splitting has the sign of eQVzz, for the ground level's tabulated quadrupole moment Q of +751 mb (Stone, IAEA, INDC(NDS)-0833, 2021).", "By Löwdin's projections in the DFT code, Ir's d orbitals hold 7.86 electrons, and dxy + dx²−y² − (dxz + dyz)/2 − dz² is −0.25, with z along the axis of Vzz. These counts move charge from anions to cations, so they compare only between sites with like neighbours, and to about 0.03 electron. A positive imbalance makes Vzz more positive, but uneven p orbitals, which aren't counted, often outweigh it.", "The isomer shift is against Ir metal, from the density at the nucleus by a straight line that is fitted to the measured shifts of 7 sites. So few sites make the known error itself unsure, and five of them are complex ions, which we calculated in salts of our own choice."]}, "run_times": {"this_property": ["r²SCAN single point with electric field gradients (11 atoms, 1,372 k-points): 92 s on 4 vCPUs (Intel Xeon).", "r²SCAN single point with electric field gradients on a coarser k-mesh as a check (11 atoms, 9×9×9 k-mesh): 74 s on 4 vCPUs (Intel Xeon).", "r²SCAN single point (11 atoms, 9×9×9 k-mesh): 10 s on 16 vCPUs (AMD EPYC).", "Together these used 14 vCPU-minutes."]}}